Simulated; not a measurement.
{"formula": "Cs3ScPu2Te6", "space_group": "C2/m", "property": "Bader charges", "method": {"name": "r²SCAN+rVV10, with Bader's analysis of the density", "program": "our DFT code", "known_error": "In our tests on over 100 crystals, our DFT code's and VASP's mean charges of an element differed by 0.01 e in the median, and by about 0.3 e at most, in perchlorates, where our DFT code's match a calculation with all the electrons."}, "notes": ["A Bader charge is not an oxidation state: in a salt it's usually smaller, and in an alloy it also counts how the atoms share the space.", "Our own script averages the atoms' charges, and gives any maximum of the density on a bond between two like atoms of a non-metal or metalloid to those atoms.", "The values leave out spin–orbit coupling.", "The remaining notes are on the crystal's structure and ground state.", "A partly filled 5f shell has several states in r²SCAN, and a calculation can end in one that is up to 0.1 eV per atom above the lowest, with another gap and another ranking of the magnetic orders.", "With moments on an open 5f shell, the gap in r²SCAN+rVV10 was typically one to two thirds of HSE06's in our tests, both without spin–orbit coupling, which may narrow them.", "r²SCAN+rVV10 can choose the wrong magnetic order, or give one to a crystal that really has none."], "caution": "The crystal's structure or ground state is in some doubt; see the notes after the results.", "values": {"mean_charges_e": {"Cs": 0.75, "Sc": 1.73, "Pu": 1.62, "Te": -1.2}, "mean_basin_volumes_Å3": {"Cs": 40.1, "Sc": 12.4, "Pu": 23.7, "Te": 48.1}}, "structure": {"cell": {"a": 7.799, "b": 13.68, "c": 9.18, "beta": 106.79}, "sites": [["Cs", "2a", 0, 0, 0], ["Cs", "4g", 0, 0.3273, 0], ["Sc", "2d", 0, 0.5, 0.5], ["Pu", "4h", 0, 0.1659, 0.5], ["Te", "4i", 0.2461, 0, 0.691], ["Te", "8j", 0.2206, 0.3417, 0.6876]], "relaxed_in": "r²SCAN+rVV10", "starting_structure": "a calculated one from the Alexandria database"}, "ground_state": {"method": "r²SCAN+rVV10", "program": "our DFT code", "energy_above_hull_meV_per_atom": 8, "magnetic_order": "antiferromagnetic"}, "notes_on_the_results": {"notes": ["The remaining notes are on the crystal's structure and ground state.", "The ground state's moments on plutonium are the spins alone, without the orbital moments that spin–orbit coupling brings. The real moments on plutonium, and their order, may be quite different, or they may vanish.", "The ground state's band edges weren't searched for again with spin–orbit coupling, so its gap with that may be too wide."]}, "run_times": {"this_property": ["Our DFT code, r²SCAN+rVV10 single point with Bader charges (24 atoms, 48 k-points, spin-polarised): 3.0 min on 16 vCPUs (Intel Xeon)."]}}